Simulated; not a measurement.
{"formula": "Hg2ZnSe3", "space_group": "Cc", "property": "surface energy and work function", "of": {"face": "(0 0 1)", "terminations": ["half a plane of Se, with 2 Se at 0.20 Å beneath it as cut", "half a plane of Se, with Hg2Zn at 2.45 Å beneath it as cut"]}, "method": {"name": "r²SCAN+rVV10 on a slab", "program": "dft", "known_error": "In our r²SCAN tests, work functions were 0.2 eV too low on average and up to 0.7 (37 faces of 16 crystals), and five elements' mean surface energies within 21% of measurement; compounds' are untested."}, "notes": ["The surface stress is rough: in our test on one face of a metal, it went from 0.8 to 1.9 N/m with the mesh and the thickness.", "The cut leaves half of one plane on each side, and a face that ends in a whole plane can have very different values.", "The cut breaks 6.5 Hg–Se (2.65 to 2.66 Å) and 2.2 Zn–Se (2.45 to 2.46 Å) bonds per nm², for the two new faces together.", "The slab's two sides differ, so its energy and stress are their means, and any pair of numbers is in the order of the terminations.", "The slab is bare and stoichiometric. A learned potential (PET-OMat) chose its cut and starting positions, from which r²SCAN+rVV10 relaxed it, with its middle held. A reconstruction may have been missed, and no other thickness was tried.", "The values leave out spin–orbit coupling."], "caution": "Some of these results are doubtful; see the notes after them.", "structure": {"cell": {"a": 7.29, "b": 12.711, "c": 7.276, "beta": 109.05}, "sites": [["Hg", "4a", 0, 0.0847, 0], ["Hg", "4a", 0.0058, 0.2569, 0.5009], ["Zn", "4a", 0.0007, 0.4203, -0.0008], ["Se", "4a", 0.1147, 0.4287, 0.3566], ["Se", "4a", 0.1213, 0.2623, 0.8863], ["Se", "4a", 0.1468, 0.0852, 0.3861]], "relaxed_in": "r²SCAN+rVV10", "starting_structure": "a calculated one from the Alexandria database", "slab": {"atoms": 48, "thickness_A": 13.8, "surface_cell": {"a": 7.33, "b": 12.65, "gamma": 89.7}}}, "values": {"mean_surface_energy_J_per_m2": 0.57, "work_function_eV": null, "mean_tensile_surface_stress_averaged_over_directions_N_per_m": 0.2, "outer_atoms_move_out_from_slab_middle_A": [{"Se": -0.08}, {"Se": 0.1}]}, "ground_state": {"method": "r²SCAN+rVV10", "program": "dft", "energy_above_hull_meV_per_atom": 23, "magnetic_order": "none"}, "notes_on_the_results": {"notes": ["The crystal has next to no gap, but the slab has one of 0.28 eV, and its Fermi level is taken at the middle of that. So its levels are unreliable, and aren't given as values.", "Relaxing forms new Hg–Se bonds of 2.45 Å in place of severed ones.", "It moves Hg atoms by up to 1.9 Å, so the values are of a face that has rearranged, and may no longer end as it was cut.", "Another cut of this face gives 0.66 J/m², as the mean of its two sides.", "The remaining notes are on the crystal's structure and ground state.", "The ground state's bands, in r²SCAN+rVV10, touch or overlap only slightly, and that functional can close a real gap."]}, "run_times": {"this_property": ["The learned potential PET-OMat, first guess at the structure, which DFT may not use (12 atoms): 11 s on 4 vCPUs (AMD EPYC).", "The learned potential PET-OMat, screening and relaxations of candidate slabs, 3 runs (at most 112 atoms): from 65 s (1 face) to 6.3 min (14 faces) on 16 vCPUs, summing to 8.8 min.", "r²SCAN+rVV10 relaxation in a fixed cell (24 atoms, 25 k-points, cell with vacuum, 6 steps): 6 s on one H100 GPU.", "r²SCAN+rVV10 relaxation in a fixed cell (24 atoms, 25 k-points, cell with vacuum, 8 steps): 4.1 min on 4 vCPUs (AMD EPYC 9R45).", "r²SCAN+rVV10 single point, 3 runs: from 3.8 min (12 atoms, 704 k-points) to 4.6 min (24 atoms, 64 k-points, cell with vacuum) on 4 vCPUs, summing to 13 min.", "r²SCAN+rVV10 single point with band energies (24 atoms, 64 k-points, bands at 20 k-points, cell with vacuum): 2.3 min on 16 vCPUs (AMD EPYC).", "r²SCAN+rVV10 single point with band energies, 5 runs (cell with vacuum): from 63 s (24 atoms, 64 k-points, bands at 20 k-points) to 6.8 min (48 atoms, 40 k-points, bands at 17 k-points) on 16 vCPUs, summing to 14 min.", "r²SCAN+rVV10 relaxation in a fixed cell, 4 runs (cell with vacuum): from 60 s (24 atoms, 25 k-points, 8 steps) to 8.4 min (48 atoms, 15 k-points, 19 steps) on 16 vCPUs, summing to 14 min.", "r²SCAN+rVV10 single point, 7 runs: from 55 s (24 atoms, 64 k-points, cell with vacuum) to 5.0 min (24 atoms, 400 k-points) on 16 vCPUs, summing to 17 min.", "Together these used 16 vCPU-hours and 6 s of an H100.", "These runs were for 6 cuts of its faces together."]}}